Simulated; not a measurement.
{"material": "amorphous Sb₄₉Ge₁₉Te₃₂", "nominal_atomic_percent": {"Ge": 19.0, "Sb": 49.0, "Te": 32.0}, "how_its_cells_were_made": "A learned potential (a NEP) cooled 6 melts of about 100 atoms (starting temperature 1200 K) at 0.7 to 2.1 K/ps, under 0.3 GPa, and another, PET-MAD, annealed them. VASP, in r²SCAN+rVV10 without spin, then relaxed each glass's atoms and volume at 0 K. The melts were cooled under a load, which was chosen to bring six trial glasses near their measured densities. So fast a quench leaves more disorder than a real glass has, and the composition may really crystallise or unmix.", "cell": "Number 4 of 6. One cell's values scatter about the glass's.", "atoms_in_the_cell": {"Ge": 19, "Sb": 50, "Te": 33}, "structure": {"method": "A learned potential's quench, last relaxed in r²SCAN+rVV10 by our DFT code.", "cubic_cell_side_angstrom": 14.872, "positions_angstrom": {"Ge": [[7.78, 6.49, 8.61], [3.68, 3.26, 1.0], [2.12, 9.48, 9.03], [6.69, 1.8, 3.6], [3.56, 10.68, 12.62], [12.26, 13.66, 12.09], [0.46, 6.47, 0.86], [6.61, 13.16, 8.14], [13.05, 2.69, 13.28], [0.86, 7.75, 12.03], [5.47, 6.12, 3.08], [13.45, 8.09, 7.73], [0.94, 7.55, 7.98], [10.59, 14.69, 8.97], [13.04, 9.61, 5.85], [6.16, 5.38, 5.32], [5.76, 2.96, 5.64], [11.89, 3.28, 11.15], [14.39, 12.37, 3.85]], "Sb": [[12.04, 5.8, 7.69], [3.5, 9.24, 0.24], [7.06, 11.33, 12.55], [10.65, 1.87, 2.37], [1.14, 14.41, 3.21], [7.36, 7.29, 11.14], [7.08, 5.86, 0.92], [0.67, 3.29, 12.54], [9.72, 11.31, 11.32], [8.78, 13.62, 0.82], [2.76, 0.17, 13.24], [12.64, 5.83, 10.57], [14.24, 10.91, 1.52], [2.63, 9.92, 5.1], [9.57, 5.16, 13.99], [6.62, 2.43, 8.16], [3.87, 14.44, 6.52], [8.76, 5.12, 5.17], [10.94, 11.37, 6.03], [13.63, 1.31, 2.72], [4.44, 1.03, 2.36], [12.62, 5.32, 4.25], [5.12, 4.17, 13.79], [8.93, 4.18, 7.96], [6.97, 9.29, 5.75], [0.35, 11.31, 9.94], [7.21, 2.21, 14.11], [14.62, 4.09, 2.27], [10.03, 8.07, 14.46], [9.53, 14.34, 11.42], [3.58, 12.79, 4.14], [6.26, 9.8, 10.19], [0.56, 0.64, 11.38], [9.47, 7.93, 5.2], [13.43, 1.56, 5.6], [2.45, 3.56, 7.89], [0.24, 11.22, 6.12], [1.4, 2.17, 0.19], [2.59, 1.04, 9.41], [3.25, 2.18, 5.41], [1.04, 13.15, 0.58], [12.9, 0.16, 14.36], [11.39, 12.56, 1.64], [7.23, 10.97, 1.76], [12.01, 13.48, 4.36], [10.14, 0.83, 14.11], [12.19, 4.34, 0.37], [8.66, 14.74, 3.5], [5.58, 7.17, 7.22], [8.02, 3.27, 1.81]], "Te": [[5.46, 8.82, 3.3], [1.39, 8.83, 2.12], [8.19, 10.94, 8.44], [3.61, 12.98, 10.85], [9.99, 8.16, 11.47], [8.61, 14.81, 7.21], [4.81, 4.52, 9.13], [12.31, 1.83, 8.99], [0.65, 5.7, 9.98], [3.91, 10.65, 7.54], [4.17, 2.29, 11.85], [3.37, 8.34, 11.01], [11.82, 11.32, 13.3], [1.22, 14.42, 7.41], [13.11, 8.14, 3.67], [9.33, 3.69, 11.48], [5.79, 14.82, 0.12], [14.51, 4.22, 6.1], [9.91, 10.33, 2.55], [10.82, 2.6, 5.17], [0.84, 10.84, 12.73], [7.22, 8.89, 14.4], [13.14, 9.33, 10.03], [12.32, 12.88, 8.08], [9.94, 7.93, 8.0], [3.03, 5.14, 2.76], [13.17, 6.8, 14.13], [9.51, 6.63, 2.17], [3.66, 11.97, 1.02], [2.35, 6.38, 13.87], [2.13, 6.99, 5.77], [6.46, 12.64, 4.32], [6.38, 13.84, 10.84]]}}, "density": {"method": "The volume that VASP's r²SCAN+rVV10 gave after the learned potential's quench.", "known_error": "It was about 4% under the measured density in 32 chalcogenide glasses and films.", "g_per_cm3": 5.9}, "thermal_conductivity": {"method": "Calculated by the harmonic theory of Allen and Feldman, in r²SCAN+rVV10 without spin, by our plane-wave PAW DFT code. That relaxed the cell's atoms again at its volume, to 0.003 eV/Å, and found its force constants by perturbation theory, at 300 eV and Γ. They were interpolated to 4×4×4 wavevectors. The long-ranged forces of the Born charges are left out in this cell, where the filled and empty levels at that k-point, which may be a defect's, lie within 0.5 eV, and the levels there are smeared by 0.05 eV. A mode's diffusivity sums its couplings to the others by the heat flux, and we gave that sum's delta function a Gaussian's standard deviation of 0.29 meV, which is four spacings of the lower half of the modes. The modes have Bose–Einstein statistics, and the structure is frozen at every temperature. Anharmonicity, the long free paths of sound waves, any electrons' heat and a film's interfaces are left out.", "known_error": "It usually reads low, and it failed its check on changes. For about 35 chalcogenide glasses and films at room temperature, it gave a median of about 0.75 of the measured value, and 0.6 to 1.15 for eight in ten. Most bulk selenides read about 0.7, as did Ge₂Sb₂Te₅, the best-measured film, while one laboratory's films and two Te-rich glasses mostly read high. It followed the changes among bulk Ge–Ga–Se glasses, but among like tellurides it did worse than assuming none. Other temperatures are unchecked, and many such glasses soften or crystallise below 600 K.", "at_300_k_w_per_m_k": 0.164, "along_x_y_and_z_at_300_k_w_per_m_k": [0.165, 0.168, 0.159], "by_temperature_w_per_m_k": {"100 K": 0.154, "150 K": 0.16, "200 K": 0.162, "250 K": 0.163, "300 K": 0.164, "400 K": 0.165, "500 K": 0.165, "600 K": 0.165}}, "notes_on_the_results": {"remarks": ["1 of the 6 melts showed Bragg peaks at first, and ended amorphous only when cooled again, faster."]}, "run_times": ["r²SCAN+rVV10 relaxation, perturbation theory and Allen–Feldman sums in our DFT code (102 atoms): 2,951 s on 16 vCPUs (AMD EPYC)."]}